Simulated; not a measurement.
{"formula": "SrMgCdCl6", "space_group": "P-31c", "property": "effective masses", "method": {"name": "r²SCAN+rVV10 without spin–orbit coupling or phonons, as the bare bands' conductivity masses, averaged over each edge's carriers at 300 K", "program": "The DFT code and BoltzTraP2 26.3.1", "known_error": "We have no test on bands as narrow as its holes', whose masses depend strongly on the functional, and whose real carriers often hop as small polarons, while in our tests the electrons' masses of 12 semiconductors were 8% off HSE06's."}, "notes": ["A carrier's mass is the harmonic mean over directions.", "The distance to the next band is the least at one k-point, among the states within 0.1 eV of the edge.", "Spin–orbit coupling splits a degenerate valence top, and can make the holes' density-of-states mass lighter.", "The remaining notes are on the crystal's structure and ground state.", "The gap of a halide in r²SCAN+rVV10 is typically 25 to 35% too narrow, by our tests."], "structure": {"cell": {"a": 6.59, "c": 12.415}, "sites": [["Sr", "2b", 0, 0, 0], ["Mg", "2c", "1/3", "2/3", 0.25], ["Cd", "2d", "2/3", "1/3", 0.25], ["Cl", "12i", 0.0138, 0.367, 0.1336]], "relaxed_in": "r²SCAN+rVV10", "starting_structure": "a calculated one from the Alexandria database"}, "values": {"electron_mass_mₑ": 0.55, "electron_masses_by_direction_mₑ": {"in the ab plane": 0.52, "along c": 0.61}, "electron_density_of_states_mass_mₑ": 0.52, "effective_density_of_conduction_states_at_300_K_per_cm3": 9.5e+18, "conduction_bottom_at": "Γ", "distance_to_the_next_conduction_band_eV": 0.4, "hole_mass_mₑ": 7.0, "hole_masses_by_direction_mₑ": {"in the ab plane": 5.8, "along c": 12}, "hole_density_of_states_mass_mₑ": 19, "effective_density_of_valence_states_at_300_K_per_cm3": 2e+21, "valence_top_at": "Γ", "distance_to_the_next_valence_band_eV": 0.0}, "ground_state": {"method": "r²SCAN+rVV10", "program": "dft", "energy_above_hull_meV_per_atom": 24, "magnetic_order": "none"}, "notes_on_the_results": {"notes": ["Two bands meet at the valence top, to within 5 meV."]}, "run_times": {"this_property": ["r²SCAN+rVV10 single point with band energies, 5 runs (18 atoms, 32 k-points): from 15 s (bands at 142 k-points) to 40 s (bands at 320 k-points) on 16 vCPUs, summing to 2.1 min.", "r²SCAN+rVV10 single point with band energies (18 atoms, 32 k-points, bands at 1 k-point): 14 s on 4 vCPUs (Intel Xeon).", "BoltzTraP2, band interpolation and Boltzmann transport (18 atoms, 13 bands, 392 irreducible k-points): 7 s on 4 vCPUs (AMD EPYC).", "Together these used 35 vCPU-minutes."]}}